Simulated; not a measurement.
{"formula": "YScO3", "space_group": "P6_3cm", "property": "lattice thermal conductivity", "of": {"temperature_K": 300}, "method": {"name": "the phonons' Boltzmann equation with three-phonon, four-phonon and isotope scattering, and wave-like tunnelling between branches, on forces from r²SCAN", "program": "The DFT code, phono3py 4.13 and FourPhonon 1.3, with our own scripts for the force constants", "known_error": "In our test of r²SCAN near 300 K on 44 crystals that are bonded in three dimensions, it lay typically 13% above single crystals' measured values and 50% above polycrystals', and one in ten was off by a factor of 2."}, "notes": ["The crystal is taken as perfectly ordered, and any mixing of its elements on one kind of site, as in a solid solution, would usually lower the conductivity, and greatly if their masses differ widely.", "The conductivity is a mean over directions, for the perfect lattice as it is at 0 K, whether or not that survives to this temperature.", "The force constants were fitted to the forces in 48 randomly displaced supercells, with Born charges found by perturbation theory with r²SCAN.", "The strongest bonds set the cubic forces' share, which says little of a loosely held atom.", "The carriers' medians are weighted by the heat that each mode carries, and that of the free path needn't be the product of the other two. These medians follow whichever modes still carry the heat, so more scattering can raise them.", "Branches are counted from the lowest at each wavevector.", "The phonons' mesh has 147 wavevectors, and a listed mode's share of the heat is that of all its equivalent wavevectors together. The modes nearest Γ also stand for the longer waves that the mesh misses, so their shares, and those of the lowest frequencies, depend on the mesh.", "Tunnelling between branches is in the conductivity, and is left out of the shares of the heat and of the medians.", "The grains' walls are taken to scatter every phonon. The values by axis within one grain have the bulk crystal's tunnelling.", "An element's sites are numbered in the order in which the structure lists them.", "Wavevectors q are in the reciprocal axes of the conventional cell.", "The remaining notes are on the crystal's structure and ground state.", "The gap in r²SCAN is typically 20 to 30% too narrow, by our tests."], "caution": "The crystal's structure or ground state is in some doubt; see the notes after the results.", "values": {"conductivity_W_per_m_K": 12, "conductivity_by_axis_W_per_m_K": {"a": 12, "b": 12, "c": 11}, "isotopically_pure_conductivity_W_per_m_K": 12, "conductivity_in_100_nm_grains_W_per_m_K": 6.6, "conductivity_by_axis_within_one_100_nm_grain_W_per_m_K": {"a": 7.0, "b": 7.0, "c": 5.6}, "frequency_below_which_heat_is_carried_in_100_nm_grains_cm-1": {"50%": 96, "90%": 239}, "percent_of_heat_by_the_lowest_three_branches_in_100_nm_grains": 48, "lattice_thermal_diffusivity_mm2_per_s": 4.8, "isochoric_heat_capacity_MJ_per_m3_K": 2.42, "heat_carriers": {"median_free_path_nm": 69, "median_speed_km_per_s": 3.9, "median_lifetime_ps": 18, "percent_of_heat_capacity_that_carries_half_the_heat": 0.69}, "frequency_below_which_heat_is_carried_cm-1": {"50%": 68, "90%": 188}, "percent_of_heat_by_frequency_cm-1": {"0 to 50": 23, "50 to 75": 33, "75 to 100": 18, "100 to 125": 6, "125 to 150": 4, "150 to 175": 4, "175 to 200": 4, "200 to 225": 2, "225 to 250": 2, "over 250": 5}, "percent_of_heat_by_branch": {"1": 31, "2": 23, "3": 14, "4": 4, "5": 7, "6": 2, "7 to 90": 21}, "modes_that_carry_the_most_heat": [{"branch": 3, "at": "q = (1/7, 0, 0)", "equivalent_wavevectors": 6, "frequency_cm-1": 65, "speed_km_per_s": 7.0, "lifetime_ps": 26, "percent_of_heat": 8.5}, {"branch": 1, "at": "q = (1/7, 0, 1/3)", "equivalent_wavevectors": 12, "frequency_cm-1": 51, "speed_km_per_s": 4.0, "lifetime_ps": 40, "percent_of_heat": 7.8}, {"branch": 1, "at": "q = (1/7, 0, 0)", "equivalent_wavevectors": 6, "frequency_cm-1": 33, "speed_km_per_s": 3.8, "lifetime_ps": 76, "percent_of_heat": 7.3}, {"branch": 2, "at": "q = (1/7, 0, 0)", "equivalent_wavevectors": 6, "frequency_cm-1": 39, "speed_km_per_s": 4.1, "lifetime_ps": 64, "percent_of_heat": 7.3}, {"branch": 5, "at": "q = (1/7, 0, 1/3)", "equivalent_wavevectors": 12, "frequency_cm-1": 96, "speed_km_per_s": 6.9, "lifetime_ps": 8.4, "percent_of_heat": 5.0}, {"branch": 2, "at": "q = (1/7, 0, 1/3)", "equivalent_wavevectors": 12, "frequency_cm-1": 52, "speed_km_per_s": 4.0, "lifetime_ps": 24, "percent_of_heat": 4.8}, {"branch": 2, "at": "q = (0, 0, 1/3)", "equivalent_wavevectors": 2, "frequency_cm-1": 39, "speed_km_per_s": 4.1, "lifetime_ps": 90, "percent_of_heat": 4.2}, {"branch": 1, "at": "q = (0, 0, 1/3)", "equivalent_wavevectors": 2, "frequency_cm-1": 39, "speed_km_per_s": 4.1, "lifetime_ps": 90, "percent_of_heat": 4.2}], "heat_capacity_weighted_anharmonic_linewidth_percent_of_frequency": 1.7, "cubic_forces_at_classical_thermal_displacements_percent_of_harmonic": 15, "four_phonon_percent_of_heat_carrying_phonons_scattering": 4, "tunnelling_percent_of_conductivity": 6}, "measured": ["Measured on YScO3 (cubic sesquioxide, Ia-3): thermal conductivity 4.1 W/(m K) (single crystal, undoped)."], "structure": {"cell": {"a": 6.168, "c": 12.178}, "sites": [["Y", "2a", 0, 0, 0], ["Y", "4b", "1/3", "2/3", 0.0382], ["Sc", "6c", 0.3337, 0, 0.2726], ["O", "2a", 0, 0, 0.2979], ["O", "4b", "1/3", "2/3", 0.2532], ["O", "6c", 0.3081, 0, 0.105], ["O", "6c", 0.3588, 0, 0.4392]], "relaxed_in": "r²SCAN", "starting_structure": "a calculated one from the Materials Project"}, "ground_state": {"method": "r²SCAN", "program": "dft", "energy_above_hull_meV_per_atom": 24, "magnetic_order": "none"}, "notes_on_the_results": {"notes": ["The conductivity would be 4% higher without four-phonon scattering, and unchanged in the relaxation-time approximation.", "Our own correction for the longest sound waves, which phono3py's mesh samples poorly, gives 19% of the conductivity.", "Tunnelling isn't calculated again for the mean values without four-phonon scattering, with one isotope of each element and in grains, but is held at 0.75 W/(m K).", "By the fitted force constants, the lowest optical mode at Γ is 92 cm⁻¹, moving the atoms mostly perpendicular to c, with 80% of its kinetic energy on Y (54% on Y2 and 26% on Y1) and 17% on O; and the lowest mode of the waves that double the cell, at A, is 57 cm⁻¹, moving the atoms mostly perpendicular to c, with 54% of its kinetic energy on Y (36% on Y2 and 18% on Y1), 23% on O and 23% on Sc.", "A separate calculation of its harmonic spectrum, by frozen waves, found no imaginary mode at its own wavevectors.", "The remaining notes are on the crystal's structure and ground state.", "Another structure of this formula, one from the Materials Project in space group Pnma, lies 9 meV per atom below the crystal."]}, "run_times": {"this_property": ["Drawing of randomly displaced supercells: 3 s on 4 vCPUs (AMD EPYC).", "r²SCAN single point, 46 runs: from 10 s (120 atoms, 2 k-points) to 49 s (150 atoms, 6 k-points) on 16 vCPUs (AMD EPYC), summing to 14 min.", "r²SCAN single point, 6 runs: from 21 s to 23 s (both of those: 90 atoms, 2 k-points) on 4 vCPUs (AMD EPYC), summing to 2.2 min.", "r²SCAN DFPT permittivity and Born charges with their ground state (30 atoms, 32 k-points, further k-points of its own for the field's response): 19 s on 16 vCPUs (AMD EPYC).", "phono3py and FourPhonon, phonon Boltzmann transport with three-phonon scattering and randomly sampled four-phonon processes, after a fit of force constants to given forces (30 atoms, 147 three-phonon q-points): 6.2 min on 16 vCPUs (AMD EPYC).", "Together these used 5.5 vCPU-hours."]}}